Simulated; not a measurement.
{"material": "amorphous W₇₂Ti₂₈", "nominal_atomic_percent": {"Ti": 28.0, "W": 72.0}, "how_its_cells_were_made": "The learned potential PET-MAD-S 1.6 cooled 6 melts of about 100 atoms (starting temperature 2800 to 3300 K) at 23 to 210 K/ps, with its pressure corrected to DFT's, to 45% of their starting temperature, and then to 300 K in a few ps. VASP, in r²SCAN at one k-point, without spin, then relaxed each glass's atoms and volume at 0 K. So fast a quench leaves more disorder than a real glass has, and the composition may really crystallise or unmix.", "cell": "Number 4 of 5. One cell's values scatter about the glass's.", "atoms_in_the_cell": {"Ti": 28, "W": 72}, "structure": {"method": "A learned potential's quench, relaxed in r²SCAN by VASP.", "cubic_cell_side_angstrom": 11.837, "positions_angstrom": {"Ti": [[7.46, 7.26, 0.32], [4.22, 9.79, 4.62], [2.49, 6.75, 8.65], [3.05, 10.28, 2.0], [5.85, 11.45, 6.07], [8.45, 9.92, 10.71], [5.12, 2.57, 0.25], [11.64, 1.86, 9.89], [4.08, 4.12, 7.38], [3.26, 4.75, 10.69], [9.33, 6.06, 7.75], [4.69, 9.04, 7.79], [7.19, 10.56, 8.28], [2.61, 6.68, 0.97], [0.78, 8.96, 1.56], [6.78, 4.56, 7.88], [9.11, 11.02, 2.7], [1.76, 3.41, 8.69], [11.15, 3.36, 7.41], [5.2, 11.75, 1.51], [10.56, 5.13, 5.14], [10.87, 4.05, 2.32], [1.03, 1.83, 3.67], [6.79, 1.56, 7.84], [0.68, 7.2, 10.99], [9.4, 6.38, 2.88], [9.85, 2.99, 11.52], [5.12, 8.19, 1.88]], "W": [[5.17, 6.62, 7.49], [9.86, 7.81, 5.76], [2.38, 8.39, 6.41], [11.71, 9.99, 6.35], [11.21, 5.14, 9.53], [7.2, 8.47, 6.48], [0.3, 1.99, 0.92], [6.72, 5.97, 2.82], [8.34, 5.27, 10.28], [9.79, 0.68, 7.23], [11.61, 11.12, 8.79], [8.3, 0.96, 5.07], [1.46, 3.45, 5.99], [7.96, 8.37, 3.37], [10.72, 9.19, 3.63], [1.5, 10.48, 4.22], [5.4, 3.36, 2.75], [7.17, 2.79, 10.35], [8.53, 3.43, 6.27], [5.77, 5.03, 10.22], [2.76, 9.08, 11.38], [2.6, 3.88, 1.63], [2.14, 9.65, 9.01], [2.39, 2.26, 11.14], [0.71, 0.93, 6.73], [0.11, 11.43, 2.15], [0.12, 6.52, 2.05], [5.1, 5.4, 0.8], [11.77, 7.95, 8.18], [7.8, 4.16, 1.12], [5.36, 7.48, 4.77], [7.1, 7.74, 9.18], [4.46, 2.31, 9.43], [4.07, 0.59, 4.12], [3.04, 5.96, 5.65], [9.15, 3.16, 8.8], [9.79, 1.7, 2.4], [7.88, 6.13, 5.38], [5.68, 4.82, 5.17], [8.21, 3.74, 3.72], [2.85, 11.04, 6.55], [10.87, 0.05, 4.62], [3.43, 3.24, 4.41], [3.63, 1.65, 6.77], [6.31, 0.26, 10.51], [3.99, 5.73, 3.15], [10.09, 5.79, 0.29], [2.65, 7.95, 3.49], [11.4, 9.51, 10.77], [6.94, 1.25, 2.92], [0.65, 4.4, 11.66], [7.96, 0.97, 0.51], [2.13, 0.59, 8.99], [10.69, 2.61, 4.89], [5.67, 9.55, 10.84], [9.94, 8.57, 1.0], [3.77, 11.73, 11.11], [0.46, 7.55, 4.81], [5.96, 2.28, 5.33], [2.88, 1.24, 1.83], [9.74, 7.53, 10.19], [4.51, 7.3, 10.55], [1.27, 11.48, 11.49], [8.89, 10.29, 5.56], [6.58, 10.44, 3.7], [7.26, 10.16, 1.13], [10.37, 11.77, 0.04], [8.95, 0.61, 9.74], [9.51, 9.31, 8.19], [1.19, 5.01, 3.87], [0.64, 5.76, 7.02], [4.65, 11.54, 8.55]]}}, "density": {"method": "The volume that VASP's r²SCAN gave after the learned potential's quench.", "known_error": "Against 31 measured amorphous metals it was 3% high on average, and its root-mean-square error in a change was 9%.", "g_per_cm3": 14.6}, "resistivity": {"method": "Calculated by the Kubo–Greenwood formula, in r²SCAN without spin, by our plane-wave PAW DFT code, at 500 eV on a shifted 3×3×3 mesh. The formula's delta function is broadened to a half-width of 0.1 eV at 1/e of its height. The conductivity is averaged over the axes. The structure is VASP's relaxed one, with no thermal motion, so the temperature enters only by the Fermi function. Spin–orbit coupling, localisation beyond the cell, and a real sample's impurities, voids and surfaces are left out.", "known_error": "It narrowly missed our bar on 93 measured amorphous metals with under 40% of Mn, Fe and Co. It was about 10% low on average, and the root-mean-square error of the logarithm was 26% (32% among films), against 53% for one constant. By a split made afterwards, the 71 that are based on transition metals give 21% against 28%, with 83% of clearly different pairs in the right order, where our bar is 85%. All ten that measure over 300 µΩ cm came out at 0.4 to 0.7 of that. Only one of the 93 held nitrogen, and none was a boride or phosphide of an early transition metal.", "cautions": ["Some of these results are doubtful; see the notes after them."], "at_300_k_microohm_cm": 151.0, "at_other_broadenings_microohm_cm": {"0.05 eV": 160.0, "0.2 eV": 147.0, "0.4 eV": 141.0}, "notes_on_the_results": {"cautions": ["In this cell, Bragg reflections are stronger than in most of our glasses, and such partial order can lower the resistivity.", "In this cell, the program found no broadening at which the conductivity is level at 300 K.", "Among the checked alloys that were calculated at 100 to 200 µΩ cm, one constant did as well as this method (22%), so a small difference from another such alloy may not be real."]}}, "density_of_states": {"method": "Our sums over the same levels, in r²SCAN without spin, by our plane-wave PAW DFT code, each broadened by exp(−x²/s²) with s = 0.15 eV, and counting both spins.", "known_error": "It wasn't checked against measurements. A measured Sommerfeld coefficient is larger than the bare one, by the electrons' coupling to vibrations and spins.", "at_the_fermi_level_per_ev_and_atom": 0.79}, "run_times": ["r²SCAN ground state and Kubo–Greenwood sums in our DFT code (100 atoms): 334 s on 16 vCPUs (AMD EPYC)."]}